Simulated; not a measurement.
{"title": "Dissociative adsorption, on bare monoclinic HfO₂(-111): CCTBA dissociates at its Co–C bond", "sort": "dissociative adsorption", "process": "Steps of this sort occur in chemical vapour and atomic layer deposition. These molecules and this surface are one of many combinations that were calculated for comparison, and need not be a working process.", "equation": "CCTBA → CO* + C₁₁H₁₀Co₂O₅*", "notation": "A star marks what is bound to the surface.", "surface": "bare monoclinic HfO₂(-111)", "molecules": ["CCTBA, dicobalt hexacarbonyl tert-butylacetylene"], "series": [{"series": "on several surfaces: CCTBA dissociates at its Co–C bond", "what_changes": "the surface", "here": "bare monoclinic HfO₂(-111)"}], "method": {"slab": "The slab was cut from the bulk crystal, with 3 trilayers, of which the lowest is held. Its back is bare and relaxed. The cell has r²SCAN+rVV10's own lattice constants. For this record DFT relaxed all but the 36 held atoms of the slab's 108 (Hf₃₆O₇₂), in a periodic cell of 11.87 by 12.09 Å at 114° (1.31 nm²) that is 30 Å high.", "dft": "Plane-wave PAW DFT in our DFT code, with a cutoff of 540 eV (around which the plane waves fade out), the Γ point alone, Gaussian smearing of 0.01 eV and a dipole correction. Each gas is one molecule in a box, at the same cutoff. Structures were converged on r²SCAN+rVV10's own forces, to 0.03 eV/Å unless a doubt says otherwise, by our optimiser, in which a learned potential only chooses the next point. Each energy is then a single point with a search for lower electronic states, magnetic ones included. The values in HSE06-D3(BJ), rev-vdW-DF2 and RPBE are such single points on r²SCAN+rVV10's structures, and not those methods' own minima or saddles. RPBE has no dispersion term, so can put a state that dispersion binds, as it does a large adsorbed molecule, far too high.", "search": "Paths were searched with the potential PET-MAD (PET-MAD-S 1.6, learned from r²SCAN without spin), with D3(BJ) added. From 8 choices of reacting atoms it relaxed 206 poses with the bonds half made, tried to climb from 32 of them to saddles, and drove the bonds from 20 other starts, and found 10 paths, repeats included. The choices were of these sorts: with the molecule's Co brought to an O atom bonded to two Hf, and its C to a Hf atom bonded to six O, across the bond between those; with the molecule's Co brought to an O atom bonded to two Hf, and its C to a Hf atom bonded to six O; with the molecule's Co brought to an O atom bonded to three Hf, and its C to a Hf atom bonded to six O, across the bond between those; with the molecule's Co brought to an O atom bonded to three Hf, and its C to a Hf atom bonded to six O; with the molecule's Co brought to an O atom bonded to four Hf, and its C to a Hf atom bonded to six O; with the molecule's Co brought to an O atom bonded to four Hf, and its C to a Hf atom bonded to six O, across the bond between those. A second learned potential made 95 further searches for saddles and relaxed 200 poses of the adsorbed gas. 3 of the lowest paths were then tried in DFT. The record gives one that runs downhill from the gas if there is one, and otherwise the lowest, preferring those without side reactions. Each saddle has a negative curvature in DFT, and was followed down on both sides. A lower path, or another reaction altogether, may exist. Any barrier between the gas and the path's start wasn't searched for in DFT.", "warnings": "The optimiser's points go through the program's interface for dynamics, which can warn of a trajectory's energy whenever the search jumps to an unrelated structure. A real change of electronic state at a given structure shows against its single point, and is then listed as a doubt."}, "known_errors": ["This sort of step missed our check against measurements. Against 2 measured activation energies of water's and methanol's sticking on Si(001), with zero-point terms added, r²SCAN+rVV10 was off by 0.45 eV on average (123% of their mean size), and too low in each. On the same structures the error was 0.27 eV (74%) in HSE06-D3(BJ), 0.33 eV (92%) in rev-vdW-DF2, 0.15 eV (40%) in RPBE. An apparent activation energy of sticking is only a rough measure of the saddle's energy from the gas. No precursor was checked.", "In 97 random steps of this kind, searched with one potential, a second search with twice the tries found a path more than 0.1 eV lower, or one with no barrier, in 16, where barriers averaged 0.9 eV. Three slower ones hadn't ended, and neither search can find a mechanism that wasn't among its routes.", "On our structures, mostly of non-metals, VASP's single points repeated 133 of r²SCAN+rVV10's barriers to 0.008 eV on average (1% of their mean size), and 159 reaction energies to 0.012 eV (1%). A finer k-mesh moved such values by under 0.01 eV on average (under 1%), and by 0.17 eV at most.", "Energies are electronic ones, extrapolated to no smearing, with no zero-point, thermal or entropy terms and no spin–orbit coupling. They hold for this slab and coverage, and the slab's size wasn't varied for this case."], "doubts": ["Some of these results are doubtful; see the notes after them."], "reacting_bonds": {"site_and_mechanism": "with the molecule's Co brought to an O atom bonded to three Hf, and its C to a Hf atom bonded to six O, across the bond between those", "bonds_to_form": ["Co115–O104", "C116–Hf92"], "bonds_to_break": ["Co115–C116"], "bonds_free_to_break_or_stay": ["O104–Hf92"]}, "outcome": "One saddle was found on the path.", "values": [{"quantity": "barrier", "definition": "The energy of the saddle less that of the adsorbed complex. The path itself starts 1.18 eV above the latter, and no barrier between those two was calculated.", "eV": null}, {"quantity": "saddle's energy from the gas", "definition": "The energy of the saddle less that of the reactants apart. It's negative where the saddle lies below the gas's level.", "eV": null}, {"quantity": "reverse barrier", "definition": "The energy of the saddle less that of the path's end.", "eV": null}, {"quantity": "largest rise", "definition": "Each method's own largest rise from one state to a later one, between the reactants and the products, among the states that it calculated. In r²SCAN+rVV10 it's from the adsorbed complex to the saddle.", "eV": null}, {"quantity": "adsorption energy", "definition": "The energy of the adsorbed complex less that of the reactants apart. It's negative where the gas binds, before it reacts. Only places near the reacting sites were searched.", "eV": {"r²SCAN+rVV10": -1.21, "HSE06-D3(BJ)": -1.32, "rev-vdW-DF2": -0.87, "RPBE": 0.65}, "agreement": "The slab's 3 methods with dispersion agree on the sign, and span 0.45 eV, or 37% of r²SCAN+rVV10's value. RPBE, without dispersion, has the opposite sign to r²SCAN+rVV10."}, {"quantity": "reaction energy", "definition": "The energy of the path's end less that of the reactants apart. It's negative where the step releases energy. The product is the minimum in which this path ends, and may not be the lowest.", "eV": {"r²SCAN+rVV10": -0.13, "HSE06-D3(BJ)": -0.33, "rev-vdW-DF2": 0.32, "RPBE": 2.69}, "agreement": "The slab's 3 methods with dispersion disagree on the sign, and span 0.65 eV, or 500% of r²SCAN+rVV10's value. RPBE, without dispersion, has the opposite sign to r²SCAN+rVV10."}, {"quantity": "reaction energy to the lowest product found", "definition": "The same equation's energy, to the lowest product of a separate search over sites and conformers, which a learned potential proposed and DFT relaxed. No path to that product was calculated. This case's series take this value. Its route or site, before it relaxed: with the molecule's Co brought to an O atom bonded to two Hf, and its C to a Hf atom bonded to six O. In it Hf92 is bonded to O71, O104, O85, O95, O102, O80 and C116; O107 is bonded to Co115, Hf83 and Hf97; Co115 is bonded to C120, C118, C114, C113, O107 and Co122; C116 is bonded to O117 and Hf92.", "eV": {"r²SCAN+rVV10": -1.22, "HSE06-D3(BJ)": -1.29, "rev-vdW-DF2": -0.72, "RPBE": 1.46}, "agreement": "The slab's 3 methods with dispersion agree on the sign, and span 0.57 eV, or 47% of r²SCAN+rVV10's value. RPBE, without dispersion, has the opposite sign to r²SCAN+rVV10."}], "notes": ["No rate is given, since the barrier or the vibrations that were calculated don't support one.", "HSE06-D3(BJ)'s values are less sure, since the program warned of the saddle (dispersion reference change).", "In HSE06-D3(BJ) the atoms' moments differ much from r²SCAN+rVV10's in the path's end."], "states": {"about": "All of these are r²SCAN+rVV10's, unless a key names another method. An atom's number is its place in the cell, and a bonded neighbour is any atom within about 1.3 times the sum of the covalent radii, which at a saddle can be a mere contact. Energies count from the surface before the step, with any arriving gas far away. An imaginary wavenumber is from DFT's curvature along a direction that the optimiser's model gave, so its size is a lower limit. Stiff vibrations are the harmonic ones above 1300 cm⁻¹, of the atoms around the reacting bonds alone. Atoms' moments are Hirshfeld's. A slab's gap and edges are those of the whole thin slab at its k-points, surface states and underside included, so they aren't the material's own. Where a molecule has no bound empty level, its LUMO is a state of its box. The dipole is the whole cell's, and is positive where its positive end is on top.", "in_order": [{"state": "the surface before the step", "is": "a minimum", "lengths_Å": {"O104–Hf92": 2.07}, "bonded_neighbours_Å": {"Hf92": "O71 2.00, O104 2.07, O85 2.10, O95 2.15, O102 2.23, O80 2.23", "O104": "Hf92 2.07, Hf83 2.10, Hf98 2.26"}, "bader_charges_e": {"Hf92": 2.69, "O104": -1.35}, "gap_eV": {"r²SCAN+rVV10": 4.56, "HSE06-D3(BJ)": 5.67}, "band_edges_from_the_vacuum_eV": {"r²SCAN+rVV10": {"highest_filled": -6.86, "lowest_empty": -2.3}, "HSE06-D3(BJ)": {"highest_filled": -7.54, "lowest_empty": -1.87}}, "dipole_e_Å": 0.0}, {"state": "the arriving gas", "is": "a molecule of Co₂C₁₂H₁₀O₆", "lengths_Å": {"Co115–C116": 1.78}, "stiff_vibrations_per_cm": [1537, 1620, 1656, 2080, 3228], "bonded_neighbours_Å": {"Co115": "C120 1.75, C116 1.78, C118 1.78, C114 1.94, C113 1.97, Co122 2.45", "C116": "O117 1.14, Co115 1.78"}, "bader_charges_e": {"Co115": 0.66, "C116": 1.01}, "homo_lumo_gap_eV": {"r²SCAN+rVV10": 2.75, "HSE06-D3(BJ)": 3.96}}, {"state": "the adsorbed complex", "is": "a minimum off the path, the lowest that was found with the gas whole, which may lie at another site", "energy_eV": -1.21, "lengths_Å": {"Co115–C116": 1.74, "O117–Hf89": 2.41, "O126–Hf99": 2.74}, "stiff_vibrations_per_cm": [1556, 1627, 1661, 2002, 3236], "bonded_neighbours_Å": {"Hf89": "O94 2.07, O78 2.10, O80 2.11, O68 2.12, O87 2.13, O102 2.14, O117 2.41", "Hf99": "O106 1.98, O75 2.00, O96 2.11, O102 2.22, O78 2.27, O105 2.28", "Co115": "C116 1.74, C120 1.77, C118 1.79, C114 1.94, C113 1.98, Co122 2.44", "C116": "O117 1.16, Co115 1.74", "O117": "C116 1.16, Hf89 2.41", "O126": "C125 1.15"}, "bader_charges_e": {"Hf89": 2.71, "Hf99": 2.71, "Co115": 0.67, "C116": 0.98, "O117": -1.26, "O126": -1.22, "sum over the atoms from the gas": -0.01}, "gap_eV": {"r²SCAN+rVV10": 2.6, "HSE06-D3(BJ)": 3.83}, "dipole_e_Å": 0.62, "other_bonds_since_the_reactants": "Hf89–O117 formed"}, {"state": "the path's start", "is": "a minimum", "energy_eV": -0.03, "lengths_Å": {"Co115–O104": 2.09, "C116–Hf92": 3.04, "Co115–C116": 1.85, "O104–Hf92": 2.22}, "other_bonds_since_the_reactants": "Hf90–O126, Hf92–O117 and C116–Co122 formed, and Co115–Co122 parted"}, {"state": "the saddle", "is": "a saddle", "energy_eV": 1.13, "lengths_Å": {"Co115–O104": 2.21, "C116–Hf92": 2.89, "Co115–C116": 1.86, "O104–Hf92": 2.15}, "angles_deg": {"C116–Co115–O104": 99, "Hf92–O104–Co115": 95, "Co115–C116–Hf92": 82, "O104–Hf92–C116": 75}, "imaginary_wavenumber_per_cm": 317, "stiff_vibrations_per_cm": [1537, 1558, 1601, 1923, 3217], "bonded_neighbours_Å": {"Hf92": "O71 2.01, O85 2.09, O95 2.11, O104 2.15, O102 2.20, O80 2.22", "O104": "Hf83 2.15, Hf92 2.15, Hf98 2.34, Co115 2.21", "Co115": "C118 1.73, C116 1.86, C120 1.95, C114 2.06, C113 2.21, O104 2.21", "C116": "O117 1.16, Co115 1.86"}, "bader_charges_e": {"Hf92": 2.68, "O104": -1.36, "Co115": 0.83, "C116": 0.83, "sum over the atoms from the gas": -0.11}, "moments_muB": {"cell": 0.0, "Co122": -0.73, "Co115": 0.59}, "gap_eV": {"r²SCAN+rVV10": 0.83, "HSE06-D3(BJ)": 2.11}, "dipole_e_Å": 0.25, "other_bonds_since_the_reactants": "Hf89–O119 and Hf90–O126 formed, and Co115–Co122 parted"}, {"state": "the path's end", "is": "a minimum", "energy_eV": -0.13, "lengths_Å": {"Co115–O104": 2.13, "C116–Hf92": 2.51, "Co115–C116": 3.59, "O104–Hf92": 2.15}, "stiff_vibrations_per_cm": [1444, 1590, 1631, 2197, 3199], "bonded_neighbours_Å": {"Hf92": "O71 2.04, O85 2.08, O95 2.09, O104 2.15, O80 2.20, O102 2.31, C116 2.51", "O104": "Co115 2.13, Hf92 2.15, Hf83 2.17, Hf98 2.28", "Co115": "C120 1.75, C118 1.79, C114 1.86, C113 2.02, O104 2.13, Co122 2.54", "C116": "O117 1.13, Hf92 2.51"}, "bader_charges_e": {"Hf92": 2.7, "O104": -1.35, "Co115": 0.72, "C116": 1.13, "sum over the atoms from the gas": -0.11}, "gap_eV": {"r²SCAN+rVV10": 2.06, "HSE06-D3(BJ)": 3.0}, "dipole_e_Å": 0.17, "other_bonds_since_the_reactants": "Hf90–O126 formed"}]}, "structures": {"about": "Positions in Å of the reacting groups and the atoms that hold them, with the vacuum along +z. The slab is periodic in its plane, so two bonded atoms may be printed a cell apart. The minima and saddles are r²SCAN+rVV10's.", "the path's start": "O71 5.16 10.25 11.65; O80 3.11 11.02 12.88; Hf83 2.05 9.13 13.29; O85 7.13 11.15 13.55; Hf89 2.66 13.05 13.33; Hf90 8.25 9.34 13.37; Hf92 5.13 10.61 13.69; O95 6.27 8.81 13.70; Hf98 5.07 7.12 13.88; O102 4.52 12.69 14.21; O104 3.85 8.97 14.46; C109 3.08 5.31 17.47; C110 4.39 5.91 18.01; C111 4.38 5.74 19.54; C112 5.57 5.13 17.43; C113 4.41 7.40 17.70; C114 4.00 8.45 18.36; Co115 3.52 8.96 16.52; C116 5.20 9.73 16.60; O117 5.65 10.60 15.87; C118 2.81 10.56 16.73; O119 2.42 11.61 16.96; C120 1.86 8.14 16.58; O121 0.83 7.68 16.80; Co122 6.08 8.80 18.01; C123 6.93 7.83 19.29; O124 7.60 7.30 20.04; C125 7.30 8.63 16.77; O126 8.06 8.79 15.91; C127 6.19 10.34 18.86; O128 6.27 11.36 19.38; H129 3.07 4.24 17.67; H130 3.01 5.45 16.39; H131 2.21 5.75 17.96; H132 3.52 6.24 19.98; H133 4.31 4.67 19.78; H134 5.28 6.12 20.01; H135 5.59 5.18 16.34; H136 6.52 5.53 17.78; H137 5.51 4.09 17.74; H138 3.56 8.75 19.30", "the saddle": "O71 5.17 10.27 11.63; O80 3.09 11.01 12.86; Hf83 2.06 9.12 13.30; O85 7.14 11.12 13.67; Hf89 2.66 13.04 13.37; Hf90 8.26 9.33 13.39; Hf92 5.12 10.57 13.63; O95 6.26 8.79 13.65; Hf98 5.08 7.11 13.87; O102 4.61 12.64 14.12; O104 3.87 9.02 14.46; C109 2.49 6.53 16.82; C110 3.69 6.72 17.78; C111 3.19 6.49 19.22; C112 4.76 5.67 17.45; C113 4.24 8.15 17.72; C114 4.14 9.27 18.40; Co115 3.77 9.92 16.48; C116 5.40 10.81 16.49; O117 6.02 11.78 16.67; C118 3.06 11.48 16.27; O119 2.54 12.49 16.02; C120 1.92 9.40 16.84; O121 1.01 9.42 17.53; Co122 6.10 8.90 17.98; C123 6.81 7.57 18.98; O124 7.36 6.81 19.63; C125 7.20 8.82 16.60; O126 8.00 8.97 15.78; C127 6.67 10.24 19.01; O128 7.04 11.07 19.70; H129 2.30 5.46 16.70; H130 2.70 6.97 15.84; H131 1.59 6.99 17.21; H132 2.40 7.19 19.48; H133 2.81 5.47 19.31; H134 4.01 6.61 19.93; H135 5.27 5.86 16.51; H136 5.51 5.63 18.23; H137 4.28 4.69 17.40; H138 3.71 9.70 19.29", "the path's end": "O71 5.17 10.27 11.63; O80 3.12 11.01 12.87; Hf83 2.06 9.13 13.31; O85 7.13 11.14 13.61; Hf89 2.66 13.05 13.33; Hf90 8.26 9.34 13.39; Hf92 5.13 10.56 13.65; O95 6.25 8.80 13.62; Hf98 5.07 7.11 13.89; O102 4.51 12.70 14.23; O104 3.90 8.98 14.46; C109 2.72 4.87 17.10; C110 4.12 5.30 17.56; C111 4.20 5.02 19.07; C112 5.20 4.45 16.87; C113 4.27 6.81 17.34; C114 3.90 7.80 18.18; Co115 3.52 8.48 16.49; C116 5.70 11.29 15.98; O117 5.99 11.88 16.89; C118 3.09 10.16 16.93; O119 2.76 11.16 17.35; C120 1.87 7.91 16.43; O121 0.80 7.53 16.62; Co122 5.75 8.15 17.66; C123 6.82 6.99 18.43; O124 7.59 6.30 18.90; C125 6.91 8.60 16.43; O126 7.80 9.00 15.80; C127 5.73 9.52 18.78; O128 5.69 10.37 19.55; H129 2.60 3.79 17.24; H130 2.57 5.09 16.05; H131 1.95 5.37 17.68; H132 3.39 5.51 19.61; H133 4.12 3.94 19.24; H134 5.15 5.35 19.50; H135 5.35 4.75 15.84; H136 6.17 4.56 17.37; H137 4.92 3.39 16.94; H138 3.42 7.92 19.15"}, "notes_on_the_results": {"doubts": ["The path's start lies 1.18 eV above the adsorbed complex. No path up to it was converged, so a higher saddle may lie there. Or a much easier way may start from that complex.", "Another proposed path, which might be lower, came to nothing in DFT. A fragment took another site first."]}, "run_times": ["search for the step's paths with the learned potential PET-MAD and D3(BJ) (138 atoms): 9,678 s on 16 vCPUs (AMD EPYC).", "first guesses at the step's saddles with the learned potential PET-MAD and D3(BJ) (138 atoms): 903 s on 16 vCPUs (AMD EPYC).", "searches for saddles and their ends with a learned potential, and not DFT, 2 runs (138 atoms): 44 to 773 s each on one shared H100.", "relaxations with a learned potential, and not DFT, 2 runs (138 atoms): 58 to 73 s each on one shared H100.", "checks of the proposed structures with the learned potential PET-MAD and D3(BJ), 2 runs (138 atoms): 35 to 41 s each on 8 vCPUs (AMD EPYC, Intel Xeon).", "r²SCAN+rVV10 relaxation in our DFT code, with the learned potential PET-MAD choosing the steps, 9 runs (108 to 138 atoms): 105 to 383 s each on 16 vCPUs (AMD EPYC, Intel Xeon).", "r²SCAN+rVV10 single point in our DFT code, with a search for lower electronic states, 17 runs (108 to 138 atoms): 108 to 914 s each on 16 vCPUs (AMD EPYC, Intel Xeon, Intel Xeon 6975P-C, Intel Xeon Platinum 8488C).", "r²SCAN+rVV10 relaxation of a molecule in our DFT code, with the learned potential PET-MAD choosing the steps (30 atoms): 80 s on 16 vCPUs (AMD EPYC).", "r²SCAN+rVV10 single point of a molecule in our DFT code, with a search for lower electronic states (30 atoms): 122 s on 16 vCPUs (AMD EPYC).", "r²SCAN+rVV10 search for saddles and their ends in our DFT code, with the learned potential PET-MAD choosing the steps, 4 runs (138 atoms): 1,938 to 16,443 s each on 16 vCPUs (AMD EPYC, Intel Xeon).", "search for the lowest product with the learned potential PET-MAD and D3(BJ) (138 atoms): 1,073 s on 16 vCPUs (AMD EPYC).", "rev-vdW-DF2 single point in our DFT code, with a search for lower electronic states, 2 runs (108 to 138 atoms): 78 to 104 s each on 16 vCPUs (AMD EPYC).", "RPBE single point in our DFT code, with a search for lower electronic states, 2 runs (108 to 138 atoms): 60 to 347 s each on 16 vCPUs (AMD EPYC).", "HSE06-D3(BJ) single point in our DFT code, with a search for lower electronic states, 2 runs (108 to 138 atoms): 19 to 45 s each on one H100.", "ωB97M-V single point in our DFT code, with a search for lower electronic states (138 atoms): 133 s on one H100.", "rev-vdW-DF2 single point of a molecule in our DFT code, with a search for lower electronic states (30 atoms): 30 s on 16 vCPUs (AMD EPYC).", "RPBE single point of a molecule in our DFT code, with a search for lower electronic states (30 atoms): 107 s on 16 vCPUs (Intel Xeon).", "HSE06-D3(BJ) single point of a molecule in our DFT code, with a search for lower electronic states (30 atoms): 24 s on one H100.", "rev-vdW-DF2 single points on 3 structures in our DFT code, with a search for lower electronic states (138 atoms): 553 s on 16 vCPUs (Intel Xeon).", "RPBE single points on 3 structures in our DFT code, with a search for lower electronic states (138 atoms): 566 s on 16 vCPUs (AMD EPYC).", "HSE06-D3(BJ) single points on 3 structures in our DFT code, with a search for lower electronic states (138 atoms): 123 s on one H100.", "r²SCAN+rVV10 force constants by finite differences in our DFT code, 5 runs (30 to 138 atoms): 661 to 9,539 s each on 16 vCPUs (AMD EPYC, Intel Xeon)."]}